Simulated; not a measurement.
{"fragment": "CH3CH(CH)NC(CH3)NCH(CH)CH3", "formula": "C8H13N2", "face": "Co(0001)", "about": "Part of a network of reactions for the thermal atomic layer deposition of Co on itself. The slab was cut from the crystal at rev-vdW-DF2's lattice (a = 2.478, c = 4.003 Å), and is 6.0 Å thick, with its lowest 50% of atoms held. It's a magnet in rev-vdW-DF2, with up to 1.7 μB on an atom, and the learned potentials that proposed its structures take no spin. In rev-vdW-DF2's tests of this slab with Cl, CO and an adatom, a finer k-mesh than the energies' moved an energy of adsorption by up to 0.02 eV (1.2%), a wider cell (where the site was the same) by 0.01 eV (0.7%), and more held layers by 0.02 eV (0.9%), where the percentages are of those energies' mean size. r²SCAN+rVV10 makes the clean slab a stronger magnet than rev-vdW-DF2 does (1.80 μB an atom against 1.67), and can stand apart on it: counted from CH₄ and H₂, it puts a C atom 0.67 eV higher, against at most 0.13 on the pure metals without spin.", "method": "Plane-wave PAW DFT. rev-vdW-DF2 made the structures and vibrations, from starts that learned potentials proposed, and r²SCAN+rVV10, optB88-vdW and RPBE are single points on those structures. optB88-vdW is close kin to rev-vdW-DF2, so their agreement shows little, and RPBE has no dispersion, so it binds large fragments too weakly. A star marks what is adsorbed. Each fragment is alone in its cell on a clean face, where a film that grows is crowded and rough. Energies are electronic, with no zero-point energy unless they say so. The slab is Co100, with its lowest 50 atoms held, in a cell of 1.33 nm² by 25 Å, with a dipole correction. Its k-mesh is 2×2 shifted for structures and 2×2 shifted for energies, which are extrapolated from a Gaussian smearing of 0.2 eV. Each energy had a search for lower electronic states. rev-vdW-DF2's also tested for a magnet, and the other methods have spin only where it found one. Free molecules and solids were relaxed in rev-vdW-DF2 too, in cells and meshes of their own, and each method has one cutoff for them and the slab. Atoms count as bonded within 1.22 times the sum of their covalent radii plus 0.1 Å, and hollows of different stacking aren't told apart. Wavenumbers are with the slab held still, so by the reduced mass the stretch of a bond to one of its atoms is too low, by up to about half where that atom is much the lighter.", "search": "The learned potential PET-MAD relaxed 112 starts, which were made by docking it at random sites. It then tried 96 changes to the lowest. Another learned potential relaxed 144 more starts. DFT relaxed 4 of the proposed structures.", "known_errors": ["Against 9 binding energies of H, O and small molecules on Ru, Rh and Ir, derived from measurements, the mean absolute error was 0.33 eV (29% of the mean size) in rev-vdW-DF2, 0.49 (43%) in r²SCAN+rVV10, 0.33 (29%) in optB88-vdW and 0.29 (25%) in RPBE. In rev-vdW-DF2, all of them were too strong. RPBE's error is mostly that of NH₃ and two alkanes, which it binds too weakly or not at all. In rev-vdW-DF2, 7 differences between them of over 0.2 eV (0.61 on average) were 25% off, and 100% had the right sign. So rev-vdW-DF2 missed our pass mark (0.2 eV and 25%, with differences under 50% off and 85% right in sign). Trends between faces are barely tested. No measured case had a halogen, a precursor or a large ligand, or was on Mo or a compound.", "A random 75 early fragments were searched again, about three times as hard and from another seed. In rev-vdW-DF2 that found a state over 0.1 eV lower (3% of a mean formation energy) in 6 of them, by at most 0.8 eV. The larger ones among them had had about 50 to 65 starts on PET-MAD, where later ones have 112."], "first_starts_that_became_something_else_on_PET-MAD": {"CH3CH(CH)NC(CH3)NC(CH)CH3* + H*": 19, "cyclo[C(CH3)N(CH(CH)(CH3))CHCH(CH3)N]*": 7, "CH3CH(C)NC(CH3)NCH(CH)CH3* + H*": 3, "cyclo[C(NCH(CH)(CH3))CH2CH2CH(CH3)N]*": 2, "others": 14}, "formation_energy_eV": {"reaction": "8 CH4(g) + 2 NH3(g) → CH3CH(CH)NC(CH3)NCH(CH)CH3* + 12.5 H2(g)", "rev-vdW-DF2": 7.04, "r²SCAN+rVV10": 7.86, "optB88-vdW": 7.08, "RPBE": 11.11, "range": "4.07 eV, 49% of their mean size (0.82 eV without RPBE)", "signs": "agree"}, "in_rev-vdW-DF2": {"bonded": "C to 3 Co (×2); N to 1 Co (×2)", "bonds_to_the_slab_Å": {"C1–Co(s)": [1.92, 1.97, 2.09], "N9–Co(s)": [1.99], "N15–Co(s)": [1.97], "C18–Co(s)": [1.93, 1.97, 2.08]}, "own_bonds_Å": {"C1–C3": 1.53, "C3–C5": 1.53, "C3–N9": 1.49, "N9–C10": 1.36, "C10–C11": 1.51, "C10–N15": 1.36, "N15–C16": 1.49, "C16–C18": 1.53, "C16–C20": 1.54}, "bader_charge_e": -1.38, "bader_charges_e": {"C1": -0.49, "C3": 0.34, "C5": 0.02, "N9": -1.09, "C10": 0.89, "C11": 0.02, "N15": -1.08, "C16": 0.34, "C18": -0.49, "C20": 0.02}, "work_function_eV": {"clean": 5.22, "with_it": 3.97}, "d_band_centre_of_the_bonded_atoms_when_clean_eV": -1.39, "moment_of_the_cell_μB": {"clean": 165.6, "with_it": 163.48}, "largest_move_of_a_slab_atom_Å": 0.1, "wavenumbers_cm-1": "64 99 107 119 138 168 172 197 215 225 234 268 312 354 382 411 444 448 491 504 509 523 574 638 657 660 805 817 876 900 944 962 984 995 1027 1037 1048 1076 1088 1170 1171 1238 1242 1273 1281 1331 1341 1343 1348 1362 1422 1423 1427 1431 1439 1445 2586 2593 2899 2910 2933 2935 2954 3005 3005 3010 3013 3015 3077", "poses_and_their_eV_above_it_on_the_structures_mesh": [["C to 3 Co (×2); N to 1 Co (×2)", 0.0], ["C to 3 Co (×2); N to 1 Co (×2)", 0.05], ["C to 3 Co (×2); N to 1 Co (×2)", 0.22]], "structure_Å": "C1 0.00 0.00 1.37; H2 0.77 -0.64 1.89; C3 -0.63 0.90 2.43; H4 0.20 1.41 2.95; C5 -1.45 0.09 3.45; H6 -0.82 -0.68 3.92; H7 -2.29 -0.41 2.94; H8 -1.85 0.75 4.24; N9 -1.52 1.90 1.77; C10 -1.80 3.08 2.38; C11 -1.14 3.52 3.66; H12 -0.56 4.43 3.47; H13 -1.89 3.75 4.43; H14 -0.47 2.76 4.06; N15 -2.71 3.88 1.77; C16 -3.16 5.13 2.44; H17 -2.33 5.57 3.02; C18 -3.55 6.15 1.37; H19 -3.71 7.14 1.90; C20 -4.33 4.82 3.38; H21 -5.16 4.39 2.80; H22 -4.68 5.75 3.86; H23 -4.04 4.11 4.17; Co(s) -1.09 -0.85 0.03; Co(s) 1.42 -0.79 0.05; Co(s) 0.24 1.36 -0.03; Co(s) -2.34 1.30 0.06; Co(s) -3.59 3.45 0.06; Co(s) -4.82 5.62 0.02; Co(s) -2.25 5.65 -0.02; Co(s) -3.52 7.76 0.05"}, "doubts": ["Some of these results are doubtful; see the notes after them."], "notes_on_the_results": {"doubts": ["It changes the cell's moment by -2.1 μB in rev-vdW-DF2, but by +0.8 in r²SCAN+rVV10, so their magnetic states may differ."]}, "run_times": ["a search for a fragment's poses with the learned potential PET-MAD (123 atoms): 1,139 s on 16 vCPUs (AMD EPYC).", "relaxations with a learned potential, and not DFT (123 atoms): 32 s on one shared H100.", "rev-vdW-DF2 relaxation of a slab, 5 runs (100 to 123 atoms): 225 to 1,668 s each on 16 vCPUs (AMD EPYC, Intel Xeon).", "rev-vdW-DF2 single point on a slab, with a search for lower electronic states, 3 runs (100 to 123 atoms): 526 to 685 s each on 16 vCPUs (Intel Xeon).", "r²SCAN+rVV10 single point on a slab, with a search for lower electronic states, 2 runs (100 to 123 atoms): 832 to 836 s each on 16 vCPUs (Intel Xeon).", "optB88-vdW single point on a slab, with a search for lower electronic states, 2 runs (100 to 123 atoms): 289 to 416 s each on 16 vCPUs (AMD EPYC).", "RPBE single point on a slab, with a search for lower electronic states, 2 runs (100 to 123 atoms): 297 to 592 s each on 16 vCPUs (AMD EPYC, Intel Xeon).", "rev-vdW-DF2 force constants of an adsorbate by finite differences in the DFT code, 4 runs (123 atoms): 1,656 to 2,996 s each on 16 vCPUs (AMD EPYC, Intel Xeon)."]}